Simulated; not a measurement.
{"property": "binding energies and charge levels of a defect pair", "host": "silicon", "formula": "Si", "space_group": "Fd-3m", "defect": "In on a site of Si next to In on a site of Si", "symbol": "In_Si–In_Si", "method": "The defects' values and the gaps are calculated by DFT, and not measured. The main ones are the hybrid HSE06's, with r²SCAN's beside them where those were obtained. The program is the DFT code, a plane-wave PAW code, at 420 eV, with one mean-value k-point in each supercell. In every functional the cell is held at r²SCAN's lattice, and the host's sites and the distances between them are r²SCAN's. At each charge r²SCAN relaxed many starts in the small cell (sites, bonds made or broken, spins and random moves), and the best of those in the main cell. HSE06 then relaxed the best few at the charges that might be stable, with further starts where a carrier might settle on one atom. In the main cell the lowest states' energies add r²SCAN's change from that k-point to a 2×2×2 mesh. Charged cells have Kumagai and Oba's correction (Phys. Rev. B 89, 195205), by our own code, with the static permittivity. Band edges are the perfect crystal's in the same functional, a hybrid's from a coarse mesh plus r²SCAN's change to a fine one, and they aren't shifted to the measured gap. As a check of the size, r²SCAN's lowest structures were relaxed again in the large cell. There is no spin–orbit coupling, dispersion term or vibrational energy. Each run's spin is collinear and fixed. Open shells with no net spin were tried only on dangling bonds in a covalent crystal, or where some moments had turned over by themselves. Holes on separate anions were mostly tried only with parallel spins, so their net spin is undecided.", "known_error": "Against 60 measured levels of pairs, most of them in Si and none a deep one in an oxide, this method's HSE06 missed by 0.09 eV on average and by at most 0.42, so close levels or spins may be in the wrong order, and 14 of the 60 came out metastable or at or beyond a band's edge. Against 18 measured binding energies HSE06 missed by 0.21 eV on average and by at most 0.74, nearly always binding too strongly. Other functionals' values weren't checked against measurements. Levels in wide-gap oxides and nitrides are probably less sure, since they move with the share of exact exchange. The large cell moved about 95% of r²SCAN's levels and bindings by 0.09 eV or less, though it tends to move a layered host's further. Searching 61 defects again, with three times the random moves, found a lower state in HSE06 for 5 of them, by 0.2 to 0.5 eV, and at 7 of 183 stable charges.", "definitions": "The two parts are nearest neighbours of their kinds of site, and an interstitial lies beside its partner or on an atom beside it. A binding energy is the separate parts' energy less the pair's, so it's positive where they attract. At a fixed charge the parts share it in the cheapest way that their counted states allow, which may leave a hole (h⁺) or an electron (e⁻) to the crystal. At a given Fermi level each has its own stable charge, and electrons come and go at that level. A neutral defect is the lowest of its neutral state and its charged ones with their carriers given to the crystal, at the band's edge or self-trapped. Each charge has the lowest sites, shape and spin that were found for it, so a level may join states on unlike sites. Levels are thermodynamic. Stable charges, structures and unlabelled values are HSE06's. A level at or just beyond an edge is of a localised state, and may lie inside the real gap, above all where HSE06's is too narrow. Another functional's values are for the same charges, from its own valence band, and may lie outside its own gap. They're left out where no such state was obtained in it, or its lowest isn't counted. A state isn't counted if a carrier has over 30% of its weight spread on the far half of the atoms, so shallow, hydrogen-like levels are missing, and such a donor or acceptor shows as charged across the gap. Nor is one in which the host breaks down at an extreme charge, by joining its anions with more holes than the parts bring or by further atoms leaving their sites, though most that have a milder charge's shape do count, as do most pairs with v_O at +2. Such states weren't searched in full. A state's energy is its cell's less the perfect cell's, with its electrons exchanged at the valence band's top and no reservoir for its atoms. Its nearest atoms are in Å from its middle. An atom's moment is the spin in its share of the cell, which can be a neighbour's dangling bond's. A small v is a vacancy.", "notes_with_values_in_HSE06_unless_they_name_another_method": [], "band_gap_eV": {"HSE06": 1.14, "r2SCAN": 0.77}, "binding_energies": {"at_fixed_charge": [{"reaction": "In_Si(0) + In_Si(0) → In_Si–In_Si(0)", "binding_eV": {"HSE06": 1.07}}, {"reaction": "In_Si(-1) + In_Si(0) → In_Si–In_Si(-1)", "binding_eV": {"HSE06": 0.41}}], "by_fermi_level_in_HSE06": [{"fermi_level": "the valence band's top", "reaction": "In_Si(0) + In_Si(0) → In_Si–In_Si(0)", "binding_eV": {"HSE06": 1.07}}, {"fermi_level": "mid-gap", "reaction": "In_Si(-1) + In_Si(-1) → In_Si–In_Si(0) + 2 e⁻", "binding_eV": {"HSE06": 0.2}}, {"fermi_level": "the conduction band's bottom", "reaction": "In_Si(-1) + In_Si(-1) → In_Si–In_Si(-1) + e⁻", "binding_eV": {"HSE06": -0.6}}], "between_neutral_defects_in_HSE06": {"binding_eV": {"HSE06": 1.07}, "with_their_carriers_in_the_crystal": []}}, "stable_charges_in_HSE06": [0, -1], "charge_transition_levels": [{"transition": "(0/-1)", "above_valence_band_eV": {"HSE06": 0.79, "r2SCAN": 0.56, "r2SCAN_in_the_large_cell": 0.57}, "below_conduction_band_in_HSE06_eV": 0.35}], "parts_alone": {"In_Si": {"stable_charges_in_HSE06": [0, -1], "charge_transition_levels": [{"transition": "(0/-1)", "above_valence_band_eV": {"HSE06": 0.14}, "below_conduction_band_in_HSE06_eV": 1.01}]}}, "states": [{"method": "HSE06, with r²SCAN's change to the finer mesh in its energy", "charge": 0, "stable_for_fermi_levels_eV": [0.0, 0.79], "net_spin_μB": 0, "structure": "One In lies 0.35 Å from a 4-fold site of Si, with 3 Si at 2.50 Å and 1 In at 3.05 Å. One In lies 0.35 Å from a 4-fold site of Si, with 3 Si at 2.50 Å and 1 In at 3.05 Å. Those two atoms are 3.05 Å apart.", "energy_eV": {"HSE06": -9928.208}, "of_which_Kumagai_Oba_correction_eV": 0, "nearest_atoms": ["In -0.89 0.87 0.88", "In 0.89 -0.87 -0.88", "Si -2.15 -0.87 2.15", "Si 2.15 0.87 -2.15", "Si -2.13 2.13 -0.88", "Si 2.13 -2.13 0.88", "Si -0.88 -2.13 -2.13", "Si 0.88 2.13 2.13"], "next_state_found": {"method": "HSE06", "higher_by_eV": {"HSE06": 0.58}, "net_spin_μB": 2, "structure": "One In lies on a 4-fold site of Si, with 3 Si at 2.49 to 2.53 Å and 1 In at 2.78 Å. One In lies on a 4-fold site of Si, with 3 Si at 2.49 to 2.53 Å and 1 In at 2.78 Å. Those two atoms are 2.78 Å apart. Its largest moments, in μB, are 0.30 on In, 0.30 on In, 0.11 on Si, 0.11 on Si, 0.11 on Si and 0.11 on Si."}}, {"method": "HSE06, with r²SCAN's change to the finer mesh in its energy", "charge": -1, "stable_for_fermi_levels_eV": [0.79, 1.14], "net_spin_μB": 1, "structure": "One In lies on a 4-fold site of Si, with 3 Si at 2.50 Å and 1 In at 2.80 Å. One In lies on a 4-fold site of Si, with 3 Si at 2.50 Å and 1 In at 2.80 Å. Those two atoms are 2.80 Å apart. Its largest moments, in μB, are 0.26 on In and 0.26 on In.", "energy_eV": {"HSE06": -9927.413}, "of_which_Kumagai_Oba_correction_eV": 0.032, "nearest_atoms": ["In -0.81 0.81 0.81", "In 0.81 -0.81 -0.81", "Si -2.15 -0.83 2.15", "Si 2.15 0.83 -2.15", "Si 0.83 2.14 2.14", "Si -0.83 -2.14 -2.14", "Si 2.14 -2.14 0.83", "Si -2.14 2.14 -0.83"]}, {"method": "HSE06, with r²SCAN's change to the finer mesh in its energy", "charge": -2, "stable_for_fermi_levels_eV": null, "net_spin_μB": 0, "structure": "One In lies on a 4-fold site of Si, with 3 Si at 2.50 Å and 1 In at 2.66 Å. One In lies on a 4-fold site of Si, with 3 Si at 2.50 Å and 1 In at 2.66 Å. Those two atoms are 2.66 Å apart.", "energy_eV": {"HSE06": -9926.151}, "of_which_Kumagai_Oba_correction_eV": 0.264}], "search": {"charges_tried": [-4, -3, -2, -1, 0, 1, 2], "r2SCAN_relaxations_in_the_small_cell": 234, "r2SCAN_relaxations_in_the_main_cell": 15, "HSE06_relaxations": 9}, "host_crystal": {"lattice": "relaxed in r²SCAN", "primitive_cell_Å": ["0.0000 2.7221 -2.7221", "-2.7221 -2.7221 0.0000", "0.0000 2.7221 2.7221"], "atoms_Å": ["Si -2.0415 0.6805 -2.0416", "Si -0.6805 2.0416 2.0416"], "static_permittivity_in_r2SCAN_xx_yy_zz": [11.7, 11.7, 11.7], "supercells": {"small": {"atoms": 64, "nearest_image_Å": 10.9}, "main": {"atoms": 216, "nearest_image_Å": 16.3, "matrix": [[-3, -6, -3], [-3, 0, 3], [-3, 0, -3]], "k_point": [0.23, -0.23, -0.25]}, "large": {"atoms": 512, "nearest_image_Å": 21.8}}}, "run_times": ["search of many r²SCAN relaxations, four at a time, in the small cell, 9 runs (64 atoms): 225 to 871 s each on 16 vCPUs (AMD EPYC, Intel Xeon).", "r²SCAN relaxation, in the main cell, 19 runs: 70 to 228 s each on 8 vCPUs (AMD EPYC, Intel Xeon).", "HSE06 band edges, in the primitive cell (2 atoms): 7 s on 32 vCPUs (AMD EPYC).", "r²SCAN band edges, in the primitive cell, 2 runs (2 atoms): 6 to 14 s each on 32 vCPUs (AMD EPYC).", "HSE06 relaxation, in the main cell, 10 runs: 7 to 18 s each on one H100.", "r²SCAN single point, in the main cell on 2×2×2 k-points, 13 runs: 87 to 304 s each on 16 vCPUs (AMD EPYC, Intel Xeon).", "r²SCAN single point, in the main cell, 4 runs: 53 to 138 s each on 8 vCPUs (AMD EPYC).", "r²SCAN relaxation, in the large cell: 113 s on 32 vCPUs (AMD EPYC).", "r²SCAN relaxation, in the large cell, 4 runs: 8 to 14 s each on one H100."]}